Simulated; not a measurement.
{"formula": "BaLa2Fe2O7", "space_group": "I4/mmm", "property": "effective masses", "method": {"name": "r²SCAN+U without spin–orbit coupling or phonons, as the bare bands' conductivity masses, averaged over each edge's carriers at 300 K", "program": "The DFT code and BoltzTraP2 26.3.1"}, "notes": ["A carrier's mass is the harmonic mean over directions.", "The distance to the next band is the least at one k-point, among the states within 0.1 eV of the edge.", "The masses are averaged over magnetic domains.", "The moments are held in their order, which a real crystal may have lost at 300 K. Another order, even of nearly the same energy, can halve or double a heavy mass.", "Values are capped at 50 mₑ. A heavier mass is only rough, and the interpolation's noise can make it far too light.", "These masses can depend strongly on the U, and with the same U two codes differed by a quarter in one of our tests. Real carriers in such a crystal may hop as small polarons, which are left out.", "The remaining notes are on the crystal's structure and ground state.", "In our tests on oxides, the gap in r²SCAN with a U missed measured ones by 0.5 eV on average, and was about as often too wide as too narrow.", "r²SCAN+U can choose the wrong magnetic order, or give one to a crystal that really has none."], "caution": "Some of these results are doubtful; see the notes after them.", "structure": {"cell": {"a": 3.945, "c": 20.737}, "sites": [["Ba", "2a", 0, 0, 0], ["La", "4e", 0, 0, 0.1821], ["Fe", "4e", 0, 0, 0.4043], ["O", "2b", 0, 0, 0.5], ["O", "4e", 0, 0, 0.2946], ["O", "8g", 0, 0.5, 0.1055]], "relaxed_in": "r²SCAN+U (U = 2.5 eV on Fe)", "starting_structure": "a calculated one from the Materials Project"}, "values": {"electron_mass_mₑ": 18, "electron_masses_by_direction_mₑ": {"in the ab plane": 18, "along c": 17}, "electron_density_of_states_mass_mₑ": 24, "effective_density_of_conduction_states_at_300_K_per_cm3": 2.9e+21, "distance_to_the_next_conduction_band_of_its_spin_eV": 0.0, "hole_mass_mₑ": 1.1, "hole_masses_by_direction_mₑ": {"in the ab plane": 0.73, "along c": "over 50"}, "hole_density_of_states_mass_mₑ": 2.9, "effective_density_of_valence_states_at_300_K_per_cm3": 1.2e+20, "distance_to_the_next_valence_band_of_its_spin_eV": 0.0}, "ground_state": {"method": "r²SCAN+U", "program": "dft", "energy_above_hull_meV_per_atom": 0, "magnetic_order": "antiferromagnetic"}, "notes_on_the_results": {"notes": ["Holes: 0.73 mₑ in the ab plane and 140 along c, with a harmonic mean of 1.09. Their density-of-states mass, with all bands and valleys, is 2.86 mₑ. At the edge's own wavevector, the next band of its spin lies 0.07 eV lower. Among the states within 0.1 eV of the edge, that vertical distance falls to zero.", "The magnetic cell is twice as large as the crystal's primitive cell. That folds the bands, so the next band can be the same one, brought from another wavevector."], "on_the_method": {"known_error": "We have no test on magnets or on bands as narrow as its electrons', whose masses depend strongly on the functional and the U, and whose real carriers often hop as small polarons."}}, "run_times": {"this_property": ["r²SCAN+U single point with band energies, 6 runs (24 atoms, 128 k-points, spin-polarised): from 19 s (bands at 2 k-points) to 1.8 min (bands at 320 k-points) on 16 vCPUs (AMD EPYC), summing to 7.1 min.", "BoltzTraP2, band interpolation and Boltzmann transport (24 atoms, 22 bands, 489 irreducible k-points): 7 s on 4 vCPUs (AMD EPYC).", "Together these used 1.9 vCPU-hours."]}}